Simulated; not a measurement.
{"formula": "Na3Mg(CO3)(PO4)", "space_group": "P2_1/m", "property": "relaxed structure and formation energy", "method": {"name": "r²SCAN", "program": "dft", "known_error": "On oxides and halides in our tests, it missed measured formation enthalpies by 0.07 eV per atom and volumes by 1% on average. Its competing phases and elements may have used any of our builds. Put on one zero, their energies agreed within 0.13 meV per atom in nine of ten, but about one magnetic run in fifty ended in another state."}, "notes": ["A learned potential took the relaxation's first steps, and DFT finished it. No distortion of lower symmetry was looked for, except any that an order of spins or orbitals brings, so the crystal may be unstable against one.", "The hull is built from a list of measured and predicted phases of these elements, in the same method. Most of those were relaxed by a learned potential and then loosely by DFT, which in a few left the potential's cell as it was.", "A label such as Na1 counts that element's sites, in the structure's order.", "The relaxed crystal is itself among the listed phases, one from the Materials Project.", "The gap in r²SCAN is typically 20 to 30% too narrow, by our tests."], "caution": "Some of these results are doubtful; see the notes after them.", "values": {"formation_energy_eV_per_atom": -2.346, "energy_above_hull_meV_per_atom": 0, "cohesive_energy_eV_per_atom": 5.1, "band_gap_eV": 5.35, "gap_is_direct": false, "least_direct_gap_eV": 5.38, "density_g_per_cm3": 2.77, "volume_Å3_per_atom": 11.47, "magnetic_order": "none", "dimensions_of_bonding": 3, "is_polar": false, "nearest_neighbours_Å": {"C–O": 1.28, "P–O": 1.53, "Mg–O": 2.01, "Na–O": 2.3}, "neighbours": {"Na1": "6 O at 2.32 to 2.70 Å", "Na2": "7 O at 2.30 to 2.76 Å", "Mg": "6 O at 2.01 to 2.23 Å [MgO₆ octahedron, uneven bonds, angles 60 to 115°]", "C": "3 O (1 at 1.28 and 2 at 1.29 Å)", "P": "4 O (1 at 1.53, 2 at 1.54 and 1 at 1.55 Å)", "O1 and O3": "1 P at 1.53 to 1.55 Å, 1 Mg at 2.01 Å and 2 Na at 2.30 to 2.42 Å", "O2 and O5": "1 C at 1.29 Å, 1 Mg at 2.18 to 2.23 Å and 3 Na at 2.32 to 2.57 Å", "O4": "1 C at 1.28 Å and 4 Na (2 at 2.30, 1 at 2.43 and 1 at 2.70 Å)", "O6": "1 P at 1.54 Å, 1 Mg at 2.09 Å and 3 Na (1 at 2.43, 1 at 2.51 and 1 at 2.76 Å)"}, "shortest_distances_of_other_pairs_Å": {"Na–C": 2.85, "Na–P": 2.95, "Na–Mg": 3.03, "Na–Na": 3.24}, "lowest_mixture_of_other_formulas": [{"formula": "NaMgPO4", "space_group": "P2_12_12_1", "share_of_atoms": 0.538, "formation_energy_eV_per_atom": -2.704, "structure_is_from": "the Materials Project"}, {"formula": "Na2CO3", "space_group": "P2_1/c", "share_of_atoms": 0.462, "formation_energy_eV_per_atom": -1.877, "structure_is_by_analogy": true}], "energy_above_that_mixture_meV_per_atom": -24}, "measured": ["Measured: density 2.646 g/cm³ (bradleyite).", "Measured: density 2.725 g/cm³ (bradleyite).", "Measured: density 2.72 g/cm³ (bradleyite, 293 K).", "Measured: volume 11.58 Å³/atom (300 K, diffraction)."], "structure": {"cell": {"a": 5.126, "b": 6.606, "c": 8.805, "beta": 90.31}, "sites": [["Na", "2e", 0.2367, 0.25, 0.0815], ["Na", "4f", 0.2517, 0.505, 0.7349], ["Mg", "2e", 0.7834, 0.25, 0.6467], ["C", "2e", 0.7313, 0.25, 0.936], ["P", "2e", 0.2939, 0.25, 0.415], ["O", "2e", 0.1503, 0.25, 0.5674], ["O", "2e", 0.5268, 0.25, 0.8499], ["O", "2e", 0.5914, 0.25, 0.4467], ["O", "2e", 0.7104, 0.25, 0.0812], ["O", "2e", 0.9576, 0.25, 0.8728], ["O", "4f", 0.2231, 0.0623, 0.3189]], "relaxed_in": "r²SCAN", "before_relaxation": {"source": "a calculated one from the Materials Project", "space_group": "P2_1/m", "cell": {"a": 5.11, "b": 6.584, "c": 8.793, "beta": 90.29}, "sites": [["Na", "2e", 0.2385, 0.25, 0.0822], ["Na", "4f", 0.2504, 0.5042, 0.7351], ["Mg", "2e", 0.7835, 0.25, 0.6465], ["C", "2e", 0.7313, 0.25, 0.9365], ["P", "2e", 0.2944, 0.25, 0.4145], ["O", "2e", 0.1514, 0.25, 0.567], ["O", "2e", 0.5255, 0.25, 0.8499], ["O", "2e", 0.5923, 0.25, 0.4458], ["O", "2e", 0.7097, 0.25, 0.0824], ["O", "2e", 0.9593, 0.25, 0.8732], ["O", "4f", 0.2229, 0.0621, 0.3187]]}}, "notes_on_the_results": {"notes": ["Through its 6 O, Na1 shares edges with 6 Na, 2 C and 1 P, and corners with 2 Na (Na–O–Na 180°) and 4 Mg. Through its 7 O, Na2 shares faces with 1 Na and 1 Mg, edges with 4 Na, 1 Mg and 1 P, and corners with 2 Na, 1 Mg, 3 C and 2 P. Through its 6 O, Mg shares faces with 2 Na, edges with 2 Na and 1 C, and corners with 6 Na and 4 P. Through its 3 O, C shares edges with 2 Na and 1 Mg, and corners with 6 Na. Through its 4 O, P shares edges with 3 Na, and corners with 4 Na and 4 Mg.", "The formation energy is relative to bcc Na, hcp Mg, graphite, black P (measured enthalpies usually start from red P or else from white P, which lies higher) and O₂ molecules.", "Learned potentials relaxed some other structures of this formula and put them higher, and DFT didn't calculate them, so one may still be lower.", "No moments survive from a start with parallel spins.", "The band gap is indirect, from a point near k = (0, 0.27, 0.49) to Γ. The least direct gap lies at Γ. Here k is in the reciprocal axes of the conventional cell."]}, "run_times": {"relaxation_and_ground_state": ["The learned potential PET-MAD, first guess at the structure, which DFT may not use (26 atoms): 20 s on 4 vCPUs (Intel Xeon).", "r²SCAN single point, 2 runs (26 atoms): 7 s (120 k-points) and 9 s (36 k-points, spin-polarised) on 16 vCPUs (AMD EPYC).", "r²SCAN relaxation (26 atoms, 36 k-points, 5 steps): 10 s on 16 vCPUs (AMD EPYC).", "r²SCAN single point with band energies, 2 runs (26 atoms, 36 k-points): 5 s (bands at 20 k-points) and 15 s (bands at 94 k-points) on 16 vCPUs (AMD EPYC).", "Together these used 14 vCPU-minutes."]}}